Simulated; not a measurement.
{"formula": "NiSeO2", "space_group": "C2", "property": "altermagnetism and spin splitting", "method": {"name": "r²SCAN+U+rVV10 (U = 2.4 eV on Ni)", "program": "dft", "known_error": "Its classing of a given order agreed with a second analysis for all 137 antiferromagnets in our tests, so it is as sure as the calculated order and structure."}, "notes": ["The remaining notes are on the crystal's structure and ground state.", "In our tests on oxides of divalent Mn or Ni, the gap in r²SCAN with a U was mostly too narrow, by up to 1.8 eV.", "r²SCAN+U+rVV10 can choose the wrong magnetic order, or give one to a crystal that really has none."], "values": {"is_altermagnet": false, "largest_spin_moment_within_a_sphere_μB": 1.58}, "structure": {"cell": {"a": 11.923, "b": 4.365, "c": 4.9, "beta": 113.22}, "sites": [["Ni", "2a", 0, 0, 0], ["Ni", "2b", 0, 0.3755, 0.5], ["Se", "4c", 0.1518, 0.7271, 0.6578], ["O", "4c", 0.1, 0.0694, 0.7664], ["O", "4c", 0.1431, 0.8248, 0.3095]], "relaxed_in": "r²SCAN+U+rVV10 (U = 2.4 eV on Ni)", "starting_structure": "a calculated one from the Alexandria database"}, "ground_state": {"method": "r²SCAN+U+rVV10", "program": "dft", "energy_above_hull_meV_per_atom": 392, "magnetic_order": "antiferromagnetic"}, "notes_on_the_results": {"notes": ["In the calculated order, spins are parallel out to 4.90 Å, and opposed in all of the Ni1–Ni2 pairs at 5.51 Å and in all of the Ni1–Ni1 pairs at 6.35 Å. An element's sites are numbered as they come in the structure. The real crystal's pattern can be another.", "It isn't an altermagnet, since a translation takes one spin's atoms to the other's, which makes the two spins' bands the same at every k-point. None of the orders that were searched is one."]}}